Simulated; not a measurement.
{"formula": "ZnGeSe2", "space_group": "P3m1", "property": "lattice thermal conductivity", "of": {"temperature_K": 600}, "method": {"name": "the phonons' Boltzmann equation with three-phonon, four-phonon and isotope scattering, and wave-like tunnelling between branches, on forces from r²SCAN+rVV10", "program": "The DFT code, phono3py 4.13 and FourPhonon 1.3, with our own scripts for the force constants", "known_error": "In our tests near 300 K, some in PBEsol, crystals that were too anharmonic for this method or had imaginary modes came out at 0.3 to 4 times the measured value."}, "notes": ["The crystal is taken as perfectly ordered, and any mixing of its elements on one kind of site, as in a solid solution, would usually lower the conductivity, and greatly if their masses differ widely.", "An element's sites are numbered in the order in which the structure lists them.", "Wavevectors q are in the reciprocal axes of the conventional cell.", "The remaining notes are on the crystal's structure and ground state.", "The gap in r²SCAN+rVV10 is typically 20 to 30% too narrow, by our tests."], "caution": "Some of these results are doubtful; see the notes after them.", "values": {"conductivity_W_per_m_K": null}, "structure": {"cell": {"a": 3.956, "c": 6.824}, "sites": [["Zn", "1a", 0, 0, 0], ["Ge", "1b", "1/3", "2/3", 0.4452], ["Se", "1a", 0, 0, 0.6378], ["Se", "1c", "2/3", "1/3", 0.1261]], "relaxed_in": "r²SCAN+rVV10", "starting_structure": "a calculated one from the Alexandria database"}, "ground_state": {"method": "r²SCAN+rVV10", "program": "dft", "energy_above_hull_meV_per_atom": 82, "magnetic_order": "none"}, "notes_on_the_results": {"notes": ["The conductivity isn't settled, since in displacements as large as thermal motion's at 600 K the cubic forces are 30.2% of the harmonic ones, and we trust force constants of the lattice at rest only up to 30%. Its phonons' widths are on average 4.8% of their frequencies. The fitted force constants give no imaginary phonon.", "The solution itself came to 1.79 W/(m K), as a mean over directions. That and the figures below may be far off, and count as no values. In our tests, crystals that were too anharmonic mostly came out at 0.4 to 0.9 times their measured conductivities, but CuI at 4 times. The force constants were fitted to the forces in 150 randomly displaced supercells, with Born charges found by perturbation theory with r²SCAN.", "By direction, the solution came to 2.05 W/(m K) in the plane of a and b, and 1.26 along c. Across weak bonds the value is the least sure: in three layered crystals, other random supercells moved it by 11 to 24%, and the ratio of the best direction to the worst by up to 37%.", "The heat capacity is 1.77 MJ/(m³ K). In displacements as large as classical thermal motion's, the cubic forces are 30% of the harmonic ones. The strongest bonds set that figure, which says little of a loosely held atom. Over all the modes, most of which carry little heat, the phonons' widths are on average 4.8% of their frequencies. Four-phonon collisions make 13% of the scattering of those that carry the heat.", "Half of the heat is carried by phonons below 40 cm⁻¹, and nine tenths below 85, in a spectrum that reaches 247. Half is carried by free paths of over 17 nm, in modes that hold 1.1% of the heat capacity. Half is carried by phonons that are faster than 1.9 km/s, and half by those that live longer than 7.8 ps. These medians follow whichever modes still carry the heat, so more scattering can raise them.", "By frequency, in steps of 20 cm⁻¹ from zero, the shares of the heat are 17, 32, 21, 16, 8 and 1%, with 5% above 120. By branch, counted from the lowest at each wavevector, the first 6 carry 30, 28, 23, 7, 8 and 1%, and the other 6 together 4%.", "These are the 8 modes with the largest shares of the heat on this mesh of 3,971 wavevectors, each with its number of equivalent wavevectors, its frequency, speed and lifetime, and their joint share: branch 3 at q = (1/19, 0, 0), ×6, 22 cm⁻¹, 4.4 km/s, 24 ps, 3.7%; branch 2 at q = (1/19, 0, 0), ×6, 12 cm⁻¹, 2.5 km/s, 65 ps, 3.1%; branch 1 at q = (1/19, 0, 0), ×6, 11 cm⁻¹, 2.3 km/s, 71 ps, 3.0%; branch 3 at q = (0, 1/19, 1/11), ×6, 26 cm⁻¹, 3.7 km/s, 24 ps, 2.1%; branch 3 at q = (1/19, 0, 1/11), ×6, 29 cm⁻¹, 4.2 km/s, 17 ps, 2.0%; branch 2 at q = (1/19, 0, 1/11), ×6, 15 cm⁻¹, 2.4 km/s, 49 ps, 1.8%; branch 1 at q = (1/19, 0, 1/11), ×6, 13 cm⁻¹, 1.9 km/s, 75 ps, 1.8%; branch 1 at q = (0, 1/19, 1/11), ×6, 16 cm⁻¹, 2.3 km/s, 48 ps, 1.7%. The modes nearest Γ also stand for the longer waves that the mesh misses, so their shares, and those of the lowest frequencies, depend on the mesh.", "It would be 15% higher without four-phonon scattering, 1% higher with one isotope of each element, and 2% lower by relaxation times, which treat every collision as resisting the flow. Tunnelling between modes gives 9% of it, or 0.16 W/(m K), which is left out of the shares of the heat above. Our own correction for the longest sound waves, which phono3py's mesh samples poorly, gives 9% of the conductivity. In grains of 100 nm, whose walls scatter every phonon, it is 1.39 W/(m K), or 78% as much. That includes 0.15 W/(m K) of tunnelling, which was calculated again with the walls' scattering added to the modes' widths. Of the heat in those grains, tunnelling aside, half is carried below 48 cm⁻¹ and nine tenths below 91, and the lowest three branches carry 75%. With tunnelling, the conductivity within such a grain is 1.63 W/(m K) along a, 1.63 along b and 0.91 along c. Tunnelling isn't calculated again for the mean values without four-phonon scattering and with one isotope of each element, but is held at 0.16 W/(m K).", "By the fitted force constants, the lowest optical mode at Γ is 53 cm⁻¹, moving the atoms mostly perpendicular to c, with 42% of its kinetic energy on Se (26% on Se2 and 16% on Se1), 33% on Ge and 24% on Zn; and the lowest mode of the waves that double the cell, at A, is 31 cm⁻¹, moving the atoms mostly perpendicular to c, with 46% of its kinetic energy on Ge, 44% on Se (33% on Se1 and 11% on Se2) and 11% on Zn. Under 40 cm⁻¹ the fit can be off by tens of cm⁻¹, and can hide a weak instability. A mode can be low because its atoms are heavy, so these shares needn't show which atom is held most loosely.", "At 600 K its phonons are strongly damped. Heat then also shifts their frequencies, which is left out, and can change the value by a third or more.", "A separate calculation of its harmonic spectrum, by frozen waves, found no imaginary mode at its own wavevectors."]}, "run_times": {"this_property": ["Drawing of randomly displaced supercells: 1 s on 4 vCPUs (AMD EPYC).", "r²SCAN+rVV10 single point, 62 runs: from 7 s (32 atoms, 2×2×2 k-mesh) to 55 s (32 atoms, 36 k-points) on 16 vCPUs (Intel Xeon), summing to 17 min.", "r²SCAN+rVV10 single point, 92 runs: from 10 s (16 atoms, 2×2×2 k-mesh) to 46 s (28 atoms, 10 k-points) on 4 vCPUs (Intel Xeon), summing to 39 min.", "r²SCAN DFPT permittivity and Born charges with their ground state (4 atoms, 196 k-points, 600-point k-mesh for the density and further k-points of its own for the field's response): 63 s on 4 vCPUs (Intel Xeon).", "phono3py and FourPhonon, phonon Boltzmann transport with three-phonon scattering and randomly sampled four-phonon processes, after a fit of force constants to given forces (4 atoms, 3,971 three-phonon q-points): 9.6 min on 16 vCPUs (AMD EPYC).", "Together these used 9.8 vCPU-hours."]}}